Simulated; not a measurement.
{"formula": "Sr2SmSbO6", "space_group": "P2_1/c", "property": "point defect", "of": {"defect": "Sr on Sm's site"}, "method": {"name": "r²SCAN supercell at one k-point, searched from several starting structures in PBEsol, corrected for its size, and set against HSE06's band edges", "program": "VASP 6.6.1, with our DFT code for the band edges and the permittivity, and pydefect 0.10.1 for the correction", "known_error": "This sort of defect wasn't checked systematically, but donors' levels deeper than 0.1 eV were 0.4 eV from measured ones on average, and anion vacancies' 0.6 eV, and localised holes were up to 0.8 eV too deep; formation energies were 0.5 eV off for Schottky and Frenkel pairs, nearly all in halides, and a like calculation of neutral oxygen vacancies was 0.8 eV off."}, "notes": ["Charges from +3 to −1 were calculated, in a supercell of 80 atoms whose images lie 11.7 Å apart. There, at one mean-value k-point, away from Γ, VASP relaxed 15 defect structures with PBEsol, and then, with r²SCAN, the best at each charge that the defect held. A relaxation stops, often at its first step in the second functional, once it is predicted to gain under 4 meV more in the first or 8 meV in the second, and that gain is counted. One that runs out of steps may have up to 50 meV left. The size correction (after Kumagai and Oba) uses a static permittivity of 15.8 to 18.6 by axis.", "This Sr has no valence electron left to give once the defect's charge is −1, so at +1 the further holes are on the host's atoms. Only the nearest neighbours are listed, so longer bonds may be left out. HSE06 often makes so wide a gap too narrow, by a few tenths of an eV or, in the widest, by over 2 eV, so levels may lie further from one edge or both than is given, and one just inside the true gap may be missed. The edges' error also passes into the formation energies of charged states, and of those with a shallow or localised carrier.", "The remaining notes are on the crystal's structure and ground state.", "Sm is calculated as trivalent, with its 4f electrons held in the core, so their moment and levels are left out. Its PAW file is pslibrary's, regenerated with an added f projector that was set by agreement with VASP.", "Sm's empty 4f level may really lie below the conduction band, and narrow the gap.", "The gap in r²SCAN is usually too narrow, unless a real 4f level lies inside it.", "The ground state's values with spin–orbit coupling are our DFT code's without it, plus the changes that VASP finds in r²SCAN, since our DFT code can't add it with our PAW files that hold 4f electrons in the core."], "caution": "Some of these results are doubtful; see the notes after them.", "values": {"host_band_gap_eV": 5.63, "stable_charges": [1, 0, -1], "transition_levels": [{"charges": "+1/0", "above_valence_band_eV": null, "below_conduction_band_eV": null}, {"charges": "0/-1", "above_valence_band_eV": 1.14, "below_conduction_band_eV": 4.49, "kind": "hole localised at the defect"}], "formation_energy_with_fermi_level_at_valence_band_top_eV": {"+1": 1.18, "0": 1.23, "-1": 2.37}, "formation_energy_with_fermi_level_in_mid_gap_eV": -0.44, "growth_for_these_energies": {"favours_the_defect": "most", "chemical_potentials_from_elements_at_0_K_eV": {"Sr": -4.85, "Sm": -7.96}, "in_equilibrium_with": ["O₂ gas at 1000 K and 1 bar", "solid Sr₆Sb₂O₁₁ (structure by analogy)"]}, "opposite_growth": {"chemical_potentials_from_elements_at_0_K_eV": {"Sr": -3.52, "Sm": -5.15}, "in_equilibrium_with": ["elemental Sb", "solid Sm₃SbO₇ from the Materials Project", "solid Sm₂O₃ from the Materials Project"], "adds_to_formation_energy_eV": 1.48}, "unpaired_electrons_outside_4f_shells": {"+1": 0, "0": 1, "-1": 0}, "capture_of_a_carrier": {"charge_before": 0, "captures": "electron", "zero_phonon_line_eV": 4.49, "relaxation_energy_eV": 1.28, "mean_phonon_energy_meV": 52, "huang_rhys_factor": 24.7, "classical_barrier_to_nonradiative_capture_eV": 2.02, "emission_peak_if_radiative_eV": 3.21, "emission_width_at_300_K_eV": 0.69}}, "structure": {"cell": {"a": 5.859, "b": 5.948, "c": 10.159, "beta": 124.89}, "sites": [["Sr", "4e", 0.2602, 0.0388, 0.7503], ["Sm", "2a", 0, 0, 0], ["Sb", "2d", 0.5, 0, 0.5], ["O", "4e", 0.1845, 0.0268, 0.2691], ["O", "4e", 0.2714, 0.6933, 0.0429], ["O", "4e", 0.3582, 0.2276, 0.0473]], "relaxed_in": "r²SCAN", "starting_structure": "a calculated one from the Materials Project"}, "ground_state": {"method": "r²SCAN", "program": "our DFT code", "energy_above_hull_meV_per_atom": 0, "magnetic_order_without_4f_moments": "none"}, "notes_on_the_results": {"notes": ["Aligned by the mean electrostatic potential, HSE06's valence-band top lies 0.80 eV below r²SCAN's, and its conduction-band bottom 0.21 eV above r²SCAN's, whose gap is 4.61 eV with the supercell's settings. These values leave out spin–orbit coupling, which hardly changes the ground state's gap. The 4f electrons of Sm are held in the core, so any band edge, level or trapping that they would bring is left out. Unless it is said below, a deep level stays put while those edges move, so its depth changes by that edge's shift.", "The level (+1/0) isn't settled, since if the localised hole comes out too deep, it comes out too near the valence band. The crossing (+1/−1) doesn't depend on that, and lies 0.59 eV above the valence-band top. At the level (0/−1) the hole is localised on a pair of O that were 2.81 Å apart. Its energy is taken from the orbital that it empties, in the distorted cell with that orbital filled, since r²SCAN would spread it out, and moves with the valence-band top from r²SCAN to HSE06.", "At a charge of −1, it has 6 O at 2.37 to 2.40 Å, where Sm had 6 O at 2.30 Å. At a charge of +1, it has 6 O at 2.34 to 2.54 Å, where Sm had 6 O at 2.30 Å, and one O atom has moved 1.0 Å off its site, and two O have formed a bond of 1.53 Å. At a charge of 0 the defect has the localised hole. It is shared by two O, which close from 2.81 to 2.45 Å and hold 56% and 33% of its orbital.", "At a charge of 0 the defect can capture an electron from the conduction-band bottom, which frees 4.49 eV. The atoms then move, by 3.3 amu^½ Å in mass-weighted distance, and give 1.28 eV to phonons, so the emission peaks at 3.21 eV. Of that relaxation, 0.37 eV is the correction for the cell's size, mostly for the ions' polarisation beyond it. The motion and its forces are only those within the cell. By the forces that set off that motion, the phonons' mean energy is 52 meV, and so the Huang–Rhys factor is 25. That makes the band 0.60 eV wide at half its height in the cold, and 0.69 eV at 300 K. The two states' parabolas cross 2.0 eV up, which is the classical barrier to capture without light. Any error in HSE06's gap passes into these energies. Stiff modes rule the phonons' mean energy, so the Huang–Rhys factor is a lower bound. The electron is taken from its band's edge, though by this method it first traps itself in this crystal, by 0.70 eV, which would lower the zero-phonon line by as much. In our tests in GaN, this method's emission peaks were 0.15 to 0.9 eV too low.", "By this method a hole also traps itself in the perfect crystal, by 0.67 eV, so no more than the rest of its depth binds it to the defect.", "These numbers aren't settled, and are only for information. Counted from the valence-band top, the runs put the level (+1/0) at 0.05 eV.", "O₂ is taken as no richer than at 1000 K and 1 bar, and all else is at 0 K. With the Fermi level less than 3.26 eV below the conduction-band bottom its energy is below zero, so it would form until it had pushed the Fermi level back.", "The remaining notes are on the crystal's structure and ground state.", "Learned potentials relaxed some other structures of this formula and put them higher, and DFT didn't calculate them, so one may still be lower."]}, "run_times": {"this_property": ["Our DFT code, r²SCAN single point (20 atoms, 36 k-points): 9 s on 4 vCPUs (Intel Xeon).", "Our DFT code, HSE06 single point with band energies (20 atoms, 24 k-points, bands at 3 k-points): 2.2 min on 16 vCPUs (Intel Xeon).", "Our DFT code, r²SCAN single point with band energies (20 atoms, 64 k-points, bands at 4 k-points): 31 s on 4 vCPUs (Intel Xeon).", "Our DFT code, r²SCAN DFPT Γ-point phonons, permittivity and Born charges with their ground state (20 atoms, 36 k-points, 144-point k-mesh for the field's response in a reduced basis): 7.5 min on 16 vCPUs (AMD EPYC).", "pydefect, finite-size charge corrections, 22 runs: 1 to 3 s each on 4 vCPUs (AMD EPYC), summing to 47 s.", "Its runs, timed or not, include those on the perfect crystal, and any on an element, but not those behind its hull of competing phases."]}}